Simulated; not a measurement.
{"formula": "Pb2HgCrO6", "space_group": "P-1", "property": "relaxed structure and formation energy", "method": {"name": "r²SCAN+rVV10", "program": "dft", "known_error": "On layered crystals in our tests, it missed measured formation enthalpies by 0.08 eV per atom and volumes by 1.9% on average. Its competing phases and elements may have used one too. Put on one zero, their energies agreed within 0.13 meV per atom in nine of ten, but about one magnetic run in fifty ended in another state."}, "notes": ["The values with spin–orbit coupling rest on a further run, with no atom moved. All the others leave it out. In our tests on four compounds of Pb, formation energies lay 0.12 eV per atom below measured enthalpies on average without the coupling, and 0.03 below with it.", "The hull is built from a list of measured and predicted phases of these elements, in the same method. Most of those were relaxed by a learned potential and then loosely by DFT, which in a few left the potential's cell as it was.", "In our tests the cohesive energies of 22 transition metals missed by 0.4 eV per atom on average, and a compound carries its elements' errors in proportion.", "Without spin–orbit coupling, which lowers free atoms of Tl, Pb, Bi and Po, the cohesive energy is too high.", "A label such as Pb1 counts that element's sites, in the structure's order.", "Our list of phases has no other structure of this formula, so none was compared.", "The gap in r²SCAN+rVV10 is typically 20 to 30% too narrow, by our tests."], "values": {"formation_energy_eV_per_atom": -1.453, "energy_above_hull_meV_per_atom": 0, "cohesive_energy_eV_per_atom": 4.23, "band_gap_eV": 1.98, "gap_is_direct": false, "least_direct_gap_eV": 2.0, "density_g_per_cm3": 7.75, "volume_Å3_per_atom": 16.35, "magnetic_order": "none", "formation_energy_with_spin_orbit_eV_per_atom": -1.395, "band_gap_with_spin_orbit_eV": 2.0, "least_direct_gap_with_spin_orbit_eV": 2.0, "dimensions_of_bonding": 2, "is_polar": false, "nearest_neighbours_Å": {"Cr–O": 1.64, "Hg–O": 1.99, "Pb–O": 2.25}, "neighbours": {"Pb1": "5 O at 2.26 to 2.79 Å [1 more O at 3.11 Å]", "Pb2": "6 O at 2.25 to 2.90 Å [2 more O at 3.15 to 3.22 Å]", "Hg": "4 O (2 at 1.99 to 2.01 and 2 at 2.64 to 2.73 Å, the nearest two 176° apart) [HgO₄, with angles of 74 to 176°; 2 more O at 3.17 to 3.19 Å]", "Cr": "4 O (3 at 1.64 and 1 at 1.66 Å) [CrO₄ tetrahedron]", "O1": "1 Hg at 2.01 Å and 3 Pb (1 at 2.37, 1 at 2.38 and 1 at 2.41 Å)", "O2": "1 Cr at 1.66 Å and 2 Pb at 2.43 and 2.79 Å", "O3": "1 Cr at 1.64 Å and 1 Pb at 2.66 Å (Cr–O–Pb 100°)", "O4": "1 Cr at 1.64 Å, 1 Hg at 2.73 Å and 2 Pb at 2.79 and 2.90 Å", "O5": "1 Hg at 1.99 Å and 2 Pb at 2.25 and 2.26 Å", "O6": "1 Cr at 1.64 Å, 1 Pb at 2.54 Å and 1 Hg at 2.64 Å"}, "shortest_distances_of_other_pairs_Å": {"Pb–Cr": 3.35, "Hg–Hg": 3.5, "Pb–Pb": 3.6, "Pb–Hg": 3.62, "Hg–Cr": 3.73}, "lowest_mixture_of_other_formulas": [{"formula": "Pb2CrO5", "space_group": "C2/m", "share_of_atoms": 0.8, "formation_energy_eV_per_atom": -1.699, "structure_is_from": "the Materials Project"}, {"formula": "HgO", "space_group": "Pnma", "share_of_atoms": 0.2, "formation_energy_eV_per_atom": -0.448, "structure_is_from": "the Materials Project"}], "energy_above_that_mixture_meV_per_atom": -4}, "measured": ["Measured at an unlisted temperature: a = 6.505 Å, b = 7.201 Å, c = 7.605 Å, α = 91.82°, β = 92.17° and γ = 111.33° (Klein et al., Acta Crystallographica C, 2002; COD 2012488). The relaxed volume is 1.3% smaller. In the measured cell, the relaxed fractional coordinates put every atom within 0.11 Å of its measured place.", "Measured: volume 16.56 Å³/atom (293 K, diffraction)."], "structure": {"cell": {"a": 6.474, "b": 7.152, "c": 7.609, "alpha": 91.83, "beta": 92.36, "gamma": 111.58}, "sites": [["Pb", "2i", 0.1787, 0.2487, 0.3932], ["Pb", "2i", 0.221, 0.2453, 0.8657], ["Hg", "2i", 0.3134, 0.7999, 0.3669], ["Cr", "2i", 0.2995, 0.7351, 0.8519], ["O", "2i", 0.0537, 0.8906, 0.3678], ["O", "2i", 0.1622, 0.8898, 0.8701], ["O", "2i", 0.1584, 0.5501, 0.7097], ["O", "2i", 0.326, 0.6379, 0.0395], ["O", "2i", 0.4181, 0.2735, 0.625], ["O", "2i", 0.45, 0.1482, 0.2163]], "relaxed_in": "r²SCAN+rVV10", "before_relaxation": {"source": "a measured one from the Crystallography Open Database", "space_group": "P-1", "cell": {"a": 6.505, "b": 7.201, "c": 7.605, "alpha": 91.82, "beta": 92.17, "gamma": 111.33}, "sites": [["Pb", "2i", 0.1799, 0.2449, 0.3961], ["Pb", "2i", 0.2192, 0.2408, 0.8666], ["Hg", "2i", 0.3133, 0.7993, 0.3645], ["Cr", "2i", 0.2914, 0.7335, 0.8523], ["O", "2i", 0.0538, 0.8898, 0.3672], ["O", "2i", 0.1528, 0.884, 0.8729], ["O", "2i", 0.156, 0.554, 0.7018], ["O", "2i", 0.314, 0.6314, 0.035], ["O", "2i", 0.4134, 0.2651, 0.6257], ["O", "2i", 0.463, 0.1478, 0.2086]]}}, "notes_on_the_results": {"notes": ["DFT reaches this structure both by itself and after a learned potential has taken the relaxation's first steps. No distortion of lower symmetry was looked for, except any that an order of spins or orbitals brings, so the crystal may be unstable against one.", "Through its 5 O, Pb1 shares edges with 3 Pb and 1 Hg, and corners with 2 Hg and 2 Cr. Through its 6 O, Pb2 shares edges with 3 Pb, 1 Hg and 1 Cr, and corners with 2 Hg and 2 Cr. Through its 4 O, Hg shares edges with 2 Pb, and corners with 4 Pb and 2 Cr. Through its 4 O, Cr shares an edge with 1 Pb, and corners with 4 Pb and 2 Hg.", "The strongest bonds, judged by their lengths, form layers, and the shortest contact between those is Hg–O at 2.73 Å.", "The formation energy is relative to fcc Pb, solid Hg, antiferromagnetic bcc Cr and O₂ molecules.", "No moments survive from a start with parallel spins.", "The band gap is indirect, from the zone-boundary point k = (0.5, −0.5, 0) to a point near k = (0.38, −0.51, 0.29). At their nearest, the two edges' k-points lie 0.26 Å⁻¹ apart. The least direct gap lies at the zone-boundary point k = (0.5, −0.5, 0). Here k is in the reciprocal axes of the conventional cell."]}, "run_times": {"relaxation_and_ground_state": ["r²SCAN+rVV10 single point, 2 runs (20 atoms, 36 k-points, spin-polarised): 11 to 14 s each on 16 vCPUs (AMD EPYC).", "r²SCAN+rVV10 single point (20 atoms, 3×3×3 k-mesh): 13 s on 4 vCPUs (AMD EPYC).", "r²SCAN+rVV10 relaxation, 4 runs (20 atoms): from 11 s (36 k-points, 2 steps) to 21 s (36 k-points, 12 steps) on 16 vCPUs (AMD EPYC), summing to 68 s.", "r²SCAN+rVV10 single point with band energies, 3 runs (20 atoms, 36 k-points): from 14 s (bands at 140 k-points) to 17 s (bands at 62 k-points) on 16 vCPUs (AMD EPYC), summing to 45 s.", "r²SCAN+rVV10+SOC single point with band energies (20 atoms, 3×3×3 k-mesh, bands at 14 k-points): 27 s on 16 vCPUs (AMD EPYC).", "Together these used 45 vCPU-minutes."]}}